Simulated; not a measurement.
{"formula": "Tl2CuRhF6", "space_group": "Fm-3m", "property": "orbital make-up of the electronic states", "method": {"name": "r²SCAN, with Löwdin's projections of the states", "program": "our DFT code", "known_error": "In our tests on 61 crystals, our DFT code and VASP agreed within 0.05 eV on a centre and 1 point on a share nine times in ten, but another choice of orbitals often changes a share by 10 to 60% of itself, and typically moves a centre by 0.1 eV, or by 0.3 for an early metal's d and 0.7 for a metal's p."}, "notes": ["Our DFT code projects the states on free atoms' orbitals, made orthogonal by Löwdin's method, and our own script averages over energy, so counts and shares are approximate.", "A shell's centre is the mean energy of the middle 80% of its filled states, over all its element's atoms, and its marks are the means around their 10% and 90% points. Its count includes its share of the bonds, so a formally empty shell has one too.", "What a shell has below the lowest energy that is counted, as in the 2s bands of N, O and F, is left out, so its count can be short.", "Energies are from the valence-band top, and states are counted down to −12 eV, or −17 for Tl 6s. A shell may have gaps between its marks, so its centre is a mean and needn't be a level. Weight in a distant band can pull a mark far out, and the centre too.", "The shares of the highest filled and the lowest empty state are means over any states that are degenerate with them. Those within 0.3 eV can differ, since a flatter band nearby can outweigh that state.", "The rest of the states lies in shells that aren't named, such as most elements' outer s, or in no orbital, as between the atoms. Most metals' empty p shells aren't projected on, so their neighbours' counts and shares take in part of that weight.", "These states are calculated without spin–orbit coupling, which would split Tl 6p.", "The remaining notes are on the crystal's structure and ground state.", "r²SCAN puts Cu's and Ag's filled d levels too high, so such a compound's gap is typically 1 to 2 eV too narrow, and can close."], "structure": {"cell": {"a": 8.33}, "sites": [["Tl", "8c", 0.25, 0.25, 0.25], ["Cu", "4a", 0, 0, 0], ["Rh", "4b", 0.5, 0.5, 0.5], ["F", "24e", 0.2543, 0, 0]], "relaxed_in": "r²SCAN", "starting_structure": "a calculated one from the Open Quantum Materials Database"}, "values": {"filled_shells": {"Tl 6s": {"electrons_per_atom": 1.9, "centre_eV": -3.84, "lower_mark_eV": -7.0, "upper_mark_eV": -2.5}, "Tl 6p": {"electrons_per_atom": 0.4, "centre_eV": -5.61, "lower_mark_eV": -6.9, "upper_mark_eV": -3.0}, "Cu 3d": {"electrons_per_atom": 9.6, "centre_eV": -0.62, "lower_mark_eV": -2.2, "upper_mark_eV": -0.1}, "Rh 4d": {"electrons_per_atom": 7.3, "centre_eV": -2.39, "lower_mark_eV": -7.0, "upper_mark_eV": -0.8}, "F 2p": {"electrons_per_atom": 5.6, "centre_eV": -5.47, "lower_mark_eV": -7.1, "upper_mark_eV": -3.5}}, "shares_within_0.3_eV_of_the_valence_band_top_percent": {"Cu 3d": 84, "F 2p": 8, "Rh 4d": 6, "the rest": 3}, "shares_within_0.3_eV_of_the_conduction_band_bottom_percent": {"Rh 4d": 61, "F 2p": 13, "Tl 6p": 6, "Cu 3d": 5, "the rest": 16}, "shares_of_the_highest_filled_state_percent": {"Cu 3d": 88, "F 2p": 11, "the rest": 2}, "shares_of_the_lowest_empty_state_percent": {"Rh 4d": 58, "Tl 6p": 10, "F 2p": 8, "Cu 3d": 5, "the rest": 19}}, "ground_state": {"method": "r²SCAN", "program": "our DFT code", "energy_above_hull_meV_per_atom": 41, "magnetic_order": "none"}, "run_times": {"this_property": ["Our DFT code, r²SCAN single point with density of states (10 atoms, 6×6×6 k-mesh, 12×12×12 k-mesh for the density of states): 12 s on 16 vCPUs (Intel Xeon)."]}}